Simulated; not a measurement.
{"formula": "Zr10Al6O", "space_group": "P-31m", "property": "phonon-limited electrical resistivity", "method": {"name": "An attempt at harmonic phonons and their coupling to each spin's electrons by linear response in PBEsol, without spin–orbit coupling", "program": "dft", "known_error": "It leaves out magnons and disorder of the spins, and in our tests it gave 0.24 to 0.79 times the measured resistivities of seven magnets that are ordered at 300 K, and Fe's current a polarisation of 21%, against 77% measured in a film (arXiv:2412.20531)."}, "notes": ["It's in PBEsol since we don't run r²SCAN's linear response on magnets."], "caution": "The crystal's structure or ground state is in some doubt; see the notes after the results.", "structure": {"cell": {"a": 8.261, "c": 5.577}, "sites": [["Zr", "2c", "1/3", "2/3", 0], ["Zr", "2d", "1/3", "2/3", 0.5], ["Zr", "6k", 0.2329, 0, 0.2461], ["Al", "6k", 0.3987, 0, 0.746], ["O", "1a", 0, 0, 0]], "relaxed_in": "r²SCAN", "starting_structure": "a calculated one from the Materials Project"}, "values": {"resistivity_300K_microohm_cm": null}, "ground_state": {"method": "r²SCAN", "program": "dft", "energy_above_hull_meV_per_atom": 42, "magnetic_order": "antiferromagnetic"}, "notes_on_the_results": {"notes": ["No value is given. PBEsol loses its moments, so the response would be of another state than the ground state's. Either state may be the real one.", "The remaining notes are on the crystal's structure and ground state.", "Another structure of this formula, one from the Materials Project in space group P-3m1, lies 12 meV per atom below the crystal.", "DFT often gives a metal weak moments that the real one lacks, so this one's may not be real."]}, "run_times": {"this_property": ["PBEsol single point (34 atoms, 18 k-points, spin-polarised): 22 s on 4 vCPUs (AMD EPYC).", "PBEsol single point, 2 runs (34 atoms, 180 k-points): 10 s and 37 s (spin-polarised) on 16 vCPUs (AMD EPYC).", "PBEsol relaxation (34 atoms, 81 k-points, 5 steps): 11 s on 16 vCPUs (AMD EPYC).", "Together these used 17 vCPU-minutes."]}}